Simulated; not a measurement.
{"formula": "Li2IrO3", "space_group": "C2/m", "property": "the elastic constants, and the bulk, shear and Young's moduli", "method": {"name": "small strains, starting from the crystal as relaxed in r²SCAN", "program": "VASP 6.6.1", "run_in": "r²SCAN", "as_run": ["VASP strained the relaxed crystal, in r²SCAN."], "in_general": "The cell is strained slightly along each independent direction, its atoms are relaxed, and the elastic constants are read from the stresses, in the ground state's own method and magnetic order. The moduli are Hill's means for a dense polycrystal at 0 K. They say how a perfect crystal gives at first, and nothing of when it yields or breaks. Our DFT code, VASP or ABINIT gives the forces and stresses, and our own scripts fit the constants to them. Outside our DFT code they also relax the atoms, and they correct VASP's stress for its cutoff."}, "notes": ["VASP strained the relaxed crystal, in r²SCAN."], "values": {"bulk_modulus_in_GPa": null, "shear_modulus_in_GPa": null, "Young's_modulus_in_GPa": null}, "structure": {"cell": {"a": 5.051, "b": 8.867, "c": 5.096, "beta": 109.01}, "sites": [["Li", "2a", 0, 0, 0], ["Li", "2d", 0, 0.5, 0.5], ["Li", "4g", 0, 0.3423, 0], ["Ir", "4h", 0, 0.1699, 0.5], ["O", "4i", 0.2336, 0, 0.7323], ["O", "8j", 0.2497, 0.1702, 0.2611]], "relaxed_in": "r²SCAN", "starting_structure": "a calculated one from the Open Quantum Materials Database"}, "notes_on_the_results": {"notes": ["Stiffness: no result. A strained cell's calculation didn't finish."]}, "run_times": {"this_calculation": ["The learned potential PET-OMat, finite-difference Hessian to precondition DFT's relaxation, 12 runs (24 atoms): 10 to 12 s each on 4 vCPUs, summing to 2.1 min.", "VASP, r²SCAN relaxation in a fixed cell for the elastic constants, 7 runs (24 atoms, 726 k-points, spin-polarised): from 3.4 h (6 steps) to 8.6 h (11 steps) on 32 vCPUs, summing to 44 h.", "VASP, r²SCAN relaxation in a fixed cell for the elastic constants, unfinished (24 atoms, 726 k-points, spin-polarised): 10 h on 32 vCPUs (Intel Xeon).", "Together these used 1743 vCPU-hours."]}}